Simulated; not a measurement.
{"formula": "RuAs3O9", "space_group": "P-1", "property": "refractive index and optical absorption", "method": {"name": "r²SCAN by independent particles, moved to HSE06's gap, without excitons, local fields, phonons or spin–orbit coupling", "program": "dft", "known_error": "We have no test on magnets, and in our tests on 54 other crystals with direct gaps over 1.2 eV, it missed the refractive index measured below the gap by 3% on average."}, "notes": ["The onsets share the error of HSE06's gap. In our one test on a magnet of a 4d or 5d metal HSE06's gap was about 2 eV wider than the measured one, and in 44 magnetic insulators of 3d metals it missed by 0.7 eV on average.", "Coordinates of k are in the reciprocal axes of the conventional cell.", "The remaining notes are on the crystal's structure and ground state.", "r²SCAN can choose the wrong magnetic order, or give one to a crystal that really has none."], "caution": "Some of these results are doubtful; see the notes after them.", "values": {"refractive_index_at_long_wavelengths": 1.81, "electronic_permittivity": 3.27, "refractive_index_at_589_nm": 1.86, "refractive_index_at_589_nm_by_polarisation": {"at 8° from b": 1.77, "at 36° from c": 1.89, "at 31° from a": 1.92}, "birefringence_at_long_wavelengths": 0.119, "birefringence_at_589_nm": 0.15, "abbe_number": null, "onset_of_direct_absorption_at_1_per_μm_eV": 2.63, "onset_above_band_gap_eV": 0.15, "onset_of_direct_absorption_at_10_per_μm_eV": 3.62, "direct_absorption_at_589_nm_per_μm": 0, "efficiency_of_an_ideal_solar_cell_0.5_μm_thick_by_direct_absorption_percent": 5.0}, "structure": {"cell": {"a": 5.264, "b": 7.535, "c": 10.504, "alpha": 97.38, "beta": 92.92, "gamma": 92.53}, "sites": [["Ru", "1a", 0, 0, 0], ["Ru", "1g", 0, 0.5, 0.5], ["As", "2i", 0.2295, 0.3102, 0.2285], ["As", "2i", 0.4657, 0.039, 0.8212], ["As", "2i", 0.4931, 0.3403, 0.6361], ["O", "2i", 0.0727, 0.2544, 0.0871], ["O", "2i", 0.0679, 0.3006, 0.3595], ["O", "2i", 0.1569, 0.0669, 0.841], ["O", "2i", 0.1786, 0.3648, 0.6281], ["O", "2i", 0.3286, 0.8834, 0.058], ["O", "2i", 0.3384, 0.6486, 0.4917], ["O", "2i", 0.3695, 0.5238, 0.2259], ["O", "2i", 0.4603, 0.8702, 0.3185], ["O", "2i", 0.5005, 0.1851, 0.2379]], "relaxed_in": "r²SCAN", "starting_structure": "a guess, made by putting other elements into another crystal's structure, and relaxing or resizing it with learned potentials"}, "ground_state": {"method": "r²SCAN", "program": "dft", "energy_above_hull_meV_per_atom": 67, "magnetic_order": "ferrimagnetic"}, "notes_on_the_results": {"notes": ["Every transition is moved up by 1.65 eV, which makes the least direct gap 2.61 eV, as in HSE06. The band gap in HSE06 is 2.48 eV, and without phonons nothing is absorbed between the two.", "The transition across r²SCAN's least direct gap, at the zone-boundary point k = (0.5, −0.5, 0.5), is forbidden or nearly so: its Kane energy 2|p|²/m is under 0.01 eV. No transition at that point up to 3.0 eV higher has a mean Kane energy of 1 eV.", "Some polarisation reaches 1 per μm at 2.61 eV, but from 2.76 to 2.93 eV none does, and only at 3.49 eV do they all. The first polarisation lies at 4° from a and the last at 34° from b, 72° apart. In between, the strongest absorption falls back to 0.36 per μm, at 2.81 eV.", "Up to 10 eV, the mean ε₂, smoothed by 0.1 eV, has peaks of 1.4 at 4.3 eV, 1.4 at 5.9 eV and 3.4 at 7.7 eV.", "The mean index rises by 0.0633 from 656 to 486 nm, for an Abbe number of 13.6, which doesn't count, since the crystal absorbs at or near those wavelengths.", "Sunlight (AM1.5G) offers 6.5 mA/cm² above the band gap of 2.48 eV, of which a film 500 nm thick on a mirror, with no reflection at its front, absorbs 2.5 by direct transitions. With only the radiative loss of a perfect absorber with that gap, a film's efficiency would be 5.0%. That is as uncertain as the absorption near the edge.", "The shift exceeds the gap that it corrects, so the strength of the absorption near the edge is uncertain. Where that absorption is strong, the index is uncertain too, even at long wavelengths. In a magnet one shift for all transitions is crude, and those within an ion's own shell, which colour many such crystals, are missing.", "A weaker band lies below the main absorption, and the onset at 1 per μm may be either's.", "The remaining notes are on the crystal's structure and ground state.", "Its opposed Ru moments are equal, as in an antiferromagnet, and it counts as ferrimagnetic only because no symmetry relates their sites.", "Without a U, the gap in r²SCAN of a compound with moments on an open d shell can be several times too narrow.", "The ground state leaves out spin–orbit coupling, which is strong on Ru, and can change or remove the moments, and with them the order and any gap."]}, "run_times": {"this_property": ["HSE06 single point with band energies (26 atoms, 20 k-points, bands at 7 k-points, spin-polarised): 91 s on 16 vCPUs (AMD EPYC).", "r²SCAN single point with independent-particle optics (26 atoms, 108 k-points, 210 bands, k·p interpolation between the k-points, spin-polarised): 2.1 min on 16 vCPUs (AMD EPYC).", "r²SCAN single point with independent-particle optics (26 atoms, 108 k-points, 1 k-point for the optics, 45 empty bands, spin-polarised): 2.0 min on 16 vCPUs (AMD EPYC).", "Together these used 91 vCPU-minutes."]}}